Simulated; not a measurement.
{"formula": "Ti2Bi", "space_group": "I4/mmm", "property": "phonon-limited electrical resistivity", "method": {"name": "An attempt at harmonic phonons and their coupling to the electrons by linear response in r²SCAN, without spin–orbit coupling", "program": "dft", "known_error": "In our tests, several metals that have been made had an imaginary phonon in PBEsol, and of the 48 that didn't, three had one in r²SCAN."}, "notes": ["The run wasn't on the structure given, but on the one to which it relaxes again in r²SCAN without moments.", "The remaining notes are on the crystal's structure and ground state.", "r²SCAN can give a metal moments that are too large, or that the real one lacks, and can choose the wrong order."], "structure": {"cell": {"a": 4.329, "c": 13.799}, "sites": [["Ti", "4c", 0, 0.5, 0], ["Ti", "4e", 0, 0, 0.1312], ["Bi", "4e", 0, 0, 0.3505]], "relaxed_in": "r²SCAN", "starting_structure": "a calculated one from the Materials Project"}, "values": {"resistivity_300K_microohm_cm": null}, "ground_state": {"method": "r²SCAN", "program": "dft", "energy_above_hull_meV_per_atom": 0, "magnetic_order": "antiferromagnetic"}, "notes_on_the_results": {"notes": ["No value is given. The ground state has moments, which a run in PBEsol didn't keep, and this calculation is of the crystal without them.", "In r²SCAN it has an imaginary harmonic phonon, of 4.1i meV at q = (0.33, 0.33, 0) in the reciprocal axes of the cell that is given. The crystal may distort, or be held by its atoms' own motion, or the functional may be wrong. A mode this small can also come from too few k-points. In that phonon, Ti has 96% of the atoms' mean square displacement. That displacement is 100% in the plane of a and b. Of the mean square motion between Ti and its nearest neighbours (Bi and Ti), 21% is along the bonds and the rest across them. The run stops at the first phonon past about 2.5i meV, so any that it hadn't reached may be more strongly imaginary."]}, "run_times": {"this_property": ["r²SCAN single point, 2 runs (6 atoms): 4 s (64 k-points) and 12 s (800 k-points) on 4 vCPUs (AMD EPYC).", "r²SCAN relaxation (6 atoms, 288 k-points, 7 steps): 18 s on 4 vCPUs (AMD EPYC).", "r²SCAN DFPT electron–phonon coupling with its ground state, Boltzmann resistivity and Eliashberg equations, stopped early after an imaginary phonon (6 atoms, 243 k-points, 9-point q-mesh): 16 min on 16 vCPUs (AMD EPYC).", "Together these used 4.2 vCPU-hours."]}}